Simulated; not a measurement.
{"formula": "ScMg5Ga6", "space_group": "Immm", "property": "relaxed structure and formation energy", "method": {"name": "r²SCAN", "program": "dft", "known_error": "On alloys and other crystals with few anions or none in our tests, it missed measured formation enthalpies by 0.05 eV per atom and volumes by 1.5% on average. Its competing phases and elements may have used any of our builds. Put on one zero, their energies agreed within 0.13 meV per atom in nine of ten, but about one magnetic run in fifty ended in another state."}, "notes": ["The hull is built from a list of measured and predicted phases of these elements, in the same method. Most of those were relaxed by a learned potential and then loosely by DFT, which in a few left the potential's cell as it was.", "In our tests the cohesive energies of 22 transition metals missed by 0.4 eV per atom on average, and a compound carries its elements' errors in proportion.", "The states at the Fermi level are averaged over about 0.1 eV.", "A label such as Mg1 counts that element's sites, in the structure's order.", "The formation energy is relative to hcp Sc (ferromagnetic in r²SCAN, unlike the real metal; the moments lower that metal by about 40 meV per Sc atom), hcp Mg and α-Ga.", "Our list of phases has no other structure of this formula, so none was compared."], "structure": {"cell": {"a": 4.256, "b": 8.035, "c": 12.869}, "sites": [["Sc", "2a", 0, 0, 0], ["Mg", "2d", 0.5, 0, 0.5], ["Mg", "4i", 0, 0, 0.3342], ["Mg", "4j", 0.5, 0, 0.1715], ["Ga", "4h", 0, 0.2553, 0.5], ["Ga", "8l", 0, 0.2467, 0.167]], "relaxed_in": "r²SCAN", "before_relaxation": {"source": "a calculated one from the Alexandria database", "space_group": "Immm", "cell": {"a": 4.515, "b": 7.397, "c": 13.734}, "sites": [["Sc", "2a", 0, 0, 0], ["Mg", "2d", 0.5, 0, 0.5], ["Mg", "4i", 0, 0, 0.3328], ["Mg", "4j", 0.5, 0, 0.1697], ["Ga", "4h", 0, 0.2511, 0.5], ["Ga", "8l", 0, 0.2479, 0.1669]]}}, "values": {"formation_energy_eV_per_atom": -0.225, "energy_above_hull_meV_per_atom": 57, "cohesive_energy_eV_per_atom": 2.69, "band_gap_eV": 0.0, "states_at_fermi_level_per_eV_per_atom": 0.34, "unenhanced_sommerfeld_coefficient_mJ_per_K2_per_mol_of_atoms": 0.81, "density_g_per_cm3": 4.41, "volume_Å3_per_atom": 18.34, "magnetic_order": "none", "dimensions_of_bonding": 3, "is_polar": false, "nearest_neighbours_Å": {"Sc–Ga": 2.9, "Mg–Ga": 2.91}, "neighbours": {"Sc": "8 Ga (4 at 2.90 and 4 at 2.92 Å) and 4 Mg at 3.07 Å [cuboctahedron]", "Mg1": "8 Ga at 2.96 Å and 4 Mg at 3.01 Å [cuboctahedron]", "Mg2": "8 Ga (2 at 2.93, 4 at 2.94 and 2 at 2.96 Å) and 4 Mg (2 at 2.99 and 2 at 3.01 Å) [cuboctahedron]", "Mg3": "8 Ga (6 at 2.91 and 2 at 2.96 Å), 2 Mg at 2.99 Å and 2 Sc at 3.07 Å [cuboctahedron]", "Ga1": "2 Sc at 2.90 Å, 6 Mg at 2.96 Å and 4 Ga at 3.02 Å [cuboctahedron]", "Ga2": "7 Mg at 2.91 to 2.96 Å, 1 Sc at 2.92 Å and 4 Ga at 3.02 Å [cuboctahedron]"}, "lowest_mixture_of_other_formulas": [{"formula": "MgGa", "space_group": "Cmcm", "share_of_atoms": 0.5, "formation_energy_eV_per_atom": -0.173, "structure_is_by_analogy": true}, {"formula": "Mg2Ga", "space_group": "P-62c", "share_of_atoms": 0.25, "formation_energy_eV_per_atom": -0.154, "structure_is_from": "the Materials Project"}, {"formula": "ScGa2", "space_group": "Imma", "share_of_atoms": 0.25, "formation_energy_eV_per_atom": -0.624, "structure_is_from": "the Materials Project"}], "energy_above_that_mixture_meV_per_atom": 57}, "notes_on_the_results": {"notes": ["DFT reaches this structure both by itself and after a learned potential has taken the relaxation's first steps. No distortion of lower symmetry was looked for, except any that an order of spins or orbitals brings, so the crystal may be unstable against one.", "No lower state came from starting with parallel or opposed spins."]}, "run_times": {"relaxation_and_ground_state": ["The learned potential PET-MAD, first guess at the structure, which DFT may not use (12 atoms): 16 s on 4 vCPUs (AMD EPYC).", "r²SCAN single point, 7 runs (12 atoms): from 10 s (144 k-points, light settings) to 21 s (384 k-points) on 4 vCPUs (AMD EPYC), summing to 1.7 min.", "r²SCAN single point, 3 runs (24 atoms, spin-polarised, light settings): from 11 s (72 k-points) to 18 s (128 k-points) on 16 vCPUs (AMD EPYC), summing to 42 s.", "r²SCAN relaxation, 3 runs (12 atoms): from 11 s (189 k-points, 5 steps) to 19 s (192 k-points, 11 steps) on 16 vCPUs (AMD EPYC), summing to 42 s.", "r²SCAN relaxation (12 atoms, 60 k-points, 6 steps): 14 s on 4 vCPUs (AMD EPYC).", "r²SCAN single point with band energies (12 atoms, 189 k-points, bands at 193 k-points): 12 s on 16 vCPUs (AMD EPYC).", "Together these used 34 vCPU-minutes."]}}